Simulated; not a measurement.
{"material": "amorphous Zr₀.₆Tm₀.₄O₁.₈ on 4H-SiC", "family": "amorphous insulators on GaN and silicon carbide", "design": {"channel": "4H-SiC", "host": "Zr", "guest": "Tm", "share": 0.4, "nitrogen": 0}, "what": "one periodic stack of amorphous Zr₀.₆Tm₀.₄O₁.₈ and 4H-SiC(0001), with two interfaces", "formula": "Tm14Zr21C120H24O75Si120", "method": "Quenched from the melt with the learned potential PET-MAD, and partly relaxed in r²SCAN (our DFT code) with the channel's inner planes held. The barriers use this stack's line-up, HSE06 edges for the channel, and dielectric-dependent PBE0 edges for the vibrating glass. The channel is two mirrored halves, whose backs are capped with hydrogen and face each other across a gap.", "check_against_measurements": {"summary": "Barriers for holes were compared with 18 photoemission values from three groups, mostly of simple oxides on GaN. A change of insulator within one group's values was 0.63 eV off, against 1.03 eV for predicting no change, but among the metal oxides alone it was hardly better than predicting no change. Barriers for electrons failed the same check (1.6 eV off, no better than no change), and oxynitrides, the interface's own dipole and the other properties are unchecked.", "properties": {"barrier for holes": {"bar": "missed, with an error in a change of 0.63 eV, where 0.5 was allowed and predicting no change gives 1.03", "least_change_taken_as_resolved": "0.65 eV"}}, "failed": {"barrier for electrons": "an error in a change of 1.63 eV, against a bar of 0.50 and 1.60 for predicting no change"}}, "known_limit": "Against 12 measured cases on GaN and SiC, ten of this method's conduction edges were within about 0.8 eV, as often high as low. MgO's was about 3 eV too low, and that of an oxide of Al and Ti 1.5 eV too high. So a change in the barrier for electrons between insulators was no better than predicting none. Where our DFT code holds a lanthanide's 4f shell in the core, it uses pslibrary's PAW files with an added f projector. That projector was set by agreement with VASP, so a repeat in VASP isn't wholly independent.", "caveats": ["The learned potential treated Tm as Lu. DFT has Tm with its 4f shell in the core, so the edges leave out any 4f levels.", "By our own rule, a cell is partly crystallised if its cations' strongest Bragg peak is over half a perfect crystal's. Glassy ones have 0.15 to 0.4 of it, and some lie between.", "The hybrid's gaps of these glasses can miss those of real films by about 2 eV either way. Silica's is 9.9 eV against a measured 8.9 (Afanas'ev and Stesmans, 2000), and MgO's barriers on GaN are 2.3 eV for holes and 0.1 for electrons, against a measured 1.2 and 2.8 (Supardan and colleagues, 2019)."], "quench_ps": 13.8, "partly_crystallised": false, "strongest_bragg_peak_of_the_cations": 0.401, "barriers_ev": {"electrons": 0.806, "holes": 1.992}, "r2scan_gap_at_one_k_point_ev": 3.035, "largest_force_left_ev_angstrom": 0.069, "structure_from_learned_potential": {"lattice_angstrom": [[9.228, 5.328, 0.0], [-9.228, 5.328, 0.0], [0.0, 0.0, 44.083]], "sites_fractional": [["Si", 0.9981, 0.4989, 0.6209], ["Si", 0.1638, 0.8274, 0.6227], ["Si", 0.9993, 0.999, 0.6207], ["Si", 0.1627, 0.3296, 0.6226], ["Si", 0.3318, 0.6652, 0.6218], ["Si", 0.3293, 0.1641, 0.6219], ["Si", 0.4976, 0.5001, 0.6217], ["Si", 0.6633, 0.8312, 0.6216], ["Si", 0.4954, 0.9987, 0.6228], ["Si", 0.6635, 0.3327, 0.6212], ["Si", 0.8325, 0.666, 0.6215], ["Si", 0.8313, 0.1715, 0.622], ["C", 0.1653, 0.6643, 0.6075], ["C", 0.329, 0.9968, 0.6082], ["C", 0.1651, 0.1659, 0.6072], ["C", 0.3301, 0.4978, 0.608], ["C", 0.4976, 0.8327, 0.6078], ["C", 0.4966, 0.3323, 0.6078], ["C", 0.6651, 0.6658, 0.6075], ["C", 0.8309, 0.0011, 0.6085], ["C", 0.6626, 0.1653, 0.6076], ["C", 0.8315, 0.4988, 0.6073], ["C", 0.9999, 0.8319, 0.6075], ["C", 0.9988, 0.3332, 0.6075], ["Si", 0.1665, 0.6664, 0.5645], ["Si", 0.3324, 0.9993, 0.565], ["Si", 0.1666, 0.1667, 0.5645], ["Si", 0.3326, 0.4995, 0.5648], ["Si", 0.4995, 0.8334, 0.5647], ["Si", 0.4992, 0.3331, 0.5647], ["Si", 0.6663, 0.6665, 0.5646], ["Si", 0.8327, 0.0003, 0.5649], ["Si", 0.6658, 0.1662, 0.5647], ["Si", 0.833, 0.4998, 0.5644], ["Si", 0.0004, 0.8332, 0.5646], ["Si", 0.9999, 0.3333, 0.5645], ["C", 0.1667, 0.5, 0.5504], ["C", 0.3333, 0.8333, 0.5504], ["C", 0.1667, 1.0, 0.5504], ["C", 0.3333, 0.3333, 0.5504], ["C", 0.5, 0.6667, 0.5504], ["C", 0.5, 0.1667, 0.5504], ["C", 0.6667, 0.5, 0.5504], ["C", 0.8333, 0.8333, 0.5504], ["C", 0.6667, 1.0, 0.5504], ["C", 0.8333, 0.3333, 0.5504], ["C", 0.0, 0.6667, 0.5504], ["C", 0.0, 0.1667, 0.5504], ["Si", 0.1667, 0.5, 0.5074], ["Si", 0.3333, 0.8333, 0.5074], ["Si", 0.1667, 1.0, 0.5074], ["Si", 0.3333, 0.3333, 0.5074], ["Si", 0.5, 0.6667, 0.5074], ["Si", 0.5, 0.1667, 0.5074], ["Si", 0.6667, 0.5, 0.5074], ["Si", 0.8333, 0.8333, 0.5074], ["Si", 0.6667, 1.0, 0.5074], ["Si", 0.8333, 0.3333, 0.5074], ["Si", 0.0, 0.6667, 0.5074], ["Si", 0.0, 0.1667, 0.5074], ["C", 0.1667, 0.6667, 0.4931], ["C", 0.3333, 0.0, 0.4931], ["C", 0.1667, 0.1667, 0.4931], ["C", 0.3333, 0.5, 0.4931], ["C", 0.5, 0.8333, 0.4931], ["C", 0.5, 0.3333, 0.4931], ["C", 0.6667, 0.6667, 0.4931], ["C", 0.8333, 0.0, 0.4931], ["C", 0.6667, 0.1667, 0.4931], ["C", 0.8333, 0.5, 0.4931], ["C", 0.0, 0.8333, 0.4931], ["C", 0.0, 0.3333, 0.4931], ["Si", 0.1667, 0.6667, 0.4503], ["Si", 0.3333, 0.0, 0.4503], ["Si", 0.1667, 0.1667, 0.4503], ["Si", 0.3333, 0.5, 0.4503], ["Si", 0.5, 0.8333, 0.4503], ["Si", 0.5, 0.3333, 0.4503], ["Si", 0.6667, 0.6667, 0.4503], ["Si", 0.8333, 0.0, 0.4503], ["Si", 0.6667, 0.1667, 0.4503], ["Si", 0.8333, 0.5, 0.4503], ["Si", 0.0, 0.8333, 0.4503], ["Si", 0.0, 0.3333, 0.4503], ["C", 1.0, 0.5, 0.4361], ["C", 0.1667, 0.8333, 0.4361], ["C", 0.0, 0.0, 0.4361], ["C", 0.1667, 0.3333, 0.4361], ["C", 0.3333, 0.6667, 0.4361], ["C", 0.3333, 0.1667, 0.4361], ["C", 0.5, 0.5, 0.4361], ["C", 0.6667, 0.8333, 0.4361], ["C", 0.5, 1.0, 0.4361], ["C", 0.6667, 0.3333, 0.4361], ["C", 0.8333, 0.6667, 0.4361], ["C", 0.8333, 0.1667, 0.4361], ["Si", 1.0, 0.5, 0.3932], ["Si", 0.1667, 0.8333, 0.3932], ["Si", 0.0, 0.0, 0.3932], ["Si", 0.1667, 0.3333, 0.3932], ["Si", 0.3333, 0.6667, 0.3932], ["Si", 0.3333, 0.1667, 0.3932], ["Si", 0.5, 0.5, 0.3932], ["Si", 0.6667, 0.8333, 0.3932], ["Si", 0.5, 1.0, 0.3932], ["Si", 0.6667, 0.3333, 0.3932], ["Si", 0.8333, 0.6667, 0.3932], ["Si", 0.8333, 0.1667, 0.3932], ["C", 0.1667, 0.6667, 0.3789], ["C", 0.3333, 0.0, 0.3789], ["C", 0.1667, 0.1667, 0.3789], ["C", 0.3333, 0.5, 0.3789], ["C", 0.5, 0.8333, 0.3789], ["C", 0.5, 0.3333, 0.3789], ["C", 0.6667, 0.6667, 0.3789], ["C", 0.8333, 0.0, 0.3789], ["C", 0.6667, 0.1667, 0.3789], ["C", 0.8333, 0.5, 0.3789], ["C", 0.0, 0.8333, 0.3789], ["C", 0.0, 0.3333, 0.3789], ["H", 0.1667, 0.6667, 0.3546], ["H", 0.3333, 0.0, 0.3546], ["H", 0.1667, 0.1667, 0.3546], ["H", 0.3333, 0.5, 0.3546], ["H", 0.5, 0.8333, 0.3546], ["H", 0.5, 0.3333, 0.3546], ["H", 0.6667, 0.6667, 0.3546], ["H", 0.8333, 0.0, 0.3546], ["H", 0.6667, 0.1667, 0.3546], ["H", 0.8333, 0.5, 0.3546], ["H", 0.0, 0.8333, 0.3546], ["H", 0.0, 0.3333, 0.3546], ["Si", 0.0016, 0.5074, 0.0022], ["Si", 0.1633, 0.837, 0.9996], ["Si", 0.003, 0.0065, 0.9984], ["Si", 0.1678, 0.3376, 0.001], ["Si", 0.3324, 0.6714, 0.0006], ["Si", 0.3361, 0.1678, 0.9989], ["Si", 0.4968, 0.5057, 0.9983], ["Si", 0.6669, 0.8395, 0.9983], ["Si", 0.5006, 0.002, 0.9998], ["Si", 0.672, 0.3431, 0.0003], ["Si", 0.8337, 0.6717, 0.9996], ["Si", 0.8368, 0.1724, 0.0001], ["C", 0.1678, 0.6733, 0.0147], ["C", 0.3336, 0.0015, 0.0137], ["C", 0.1698, 0.1701, 0.0135], ["C", 0.333, 0.5044, 0.0144], ["C", 0.501, 0.8368, 0.0141], ["C", 0.5009, 0.3385, 0.0128], ["C", 0.6651, 0.6709, 0.0126], ["C", 0.8353, 0.0044, 0.0131], ["C", 0.6682, 0.1711, 0.0133], ["C", 0.8349, 0.5065, 0.0154], ["C", 0.9994, 0.8391, 0.0139], ["C", 0.0007, 0.3373, 0.0147], ["Si", 0.167, 0.6682, 0.0574], ["Si", 0.3333, 0.0001, 0.0568], ["Si", 0.1673, 0.1668, 0.0568], ["Si", 0.3336, 0.5007, 0.0572], ["Si", 0.5003, 0.8339, 0.057], ["Si", 0.5, 0.3344, 0.0565], ["Si", 0.6661, 0.6674, 0.0563], ["Si", 0.8337, 0.0004, 0.0566], ["Si", 0.6669, 0.1673, 0.0568], ["Si", 0.8333, 0.5012, 0.0576], ["Si", 0.9999, 0.8346, 0.0568], ["Si", 0.9999, 0.3336, 0.0575], ["C", 0.1667, 0.5, 0.0713], ["C", 0.3333, 0.8333, 0.0713], ["C", 0.1667, 1.0, 0.0713], ["C", 0.3333, 0.3333, 0.0713], ["C", 0.5, 0.6667, 0.0713], ["C", 0.5, 0.1667, 0.0713], ["C", 0.6667, 0.5, 0.0713], ["C", 0.8333, 0.8333, 0.0713], ["C", 0.6667, 1.0, 0.0713], ["C", 0.8333, 0.3333, 0.0713], ["C", 0.0, 0.6667, 0.0713], ["C", 0.0, 0.1667, 0.0713], ["Si", 0.1667, 0.5, 0.1142], ["Si", 0.3333, 0.8333, 0.1142], ["Si", 0.1667, 1.0, 0.1142], ["Si", 0.3333, 0.3333, 0.1142], ["Si", 0.5, 0.6667, 0.1142], ["Si", 0.5, 0.1667, 0.1142], ["Si", 0.6667, 0.5, 0.1142], ["Si", 0.8333, 0.8333, 0.1142], ["Si", 0.6667, 1.0, 0.1142], ["Si", 0.8333, 0.3333, 0.1142], ["Si", 0.0, 0.6667, 0.1142], ["Si", 0.0, 0.1667, 0.1142], ["C", 0.1667, 0.6667, 0.1285], ["C", 0.3333, 0.0, 0.1285], ["C", 0.1667, 0.1667, 0.1285], ["C", 0.3333, 0.5, 0.1285], ["C", 0.5, 0.8333, 0.1285], ["C", 0.5, 0.3333, 0.1285], ["C", 0.6667, 0.6667, 0.1285], ["C", 0.8333, 0.0, 0.1285], ["C", 0.6667, 0.1667, 0.1285], ["C", 0.8333, 0.5, 0.1285], ["C", 0.0, 0.8333, 0.1285], ["C", 0.0, 0.3333, 0.1285], ["Si", 0.1667, 0.6667, 0.1714], ["Si", 0.3333, 0.0, 0.1714], ["Si", 0.1667, 0.1667, 0.1714], ["Si", 0.3333, 0.5, 0.1714], ["Si", 0.5, 0.8333, 0.1714], ["Si", 0.5, 0.3333, 0.1714], ["Si", 0.6667, 0.6667, 0.1714], ["Si", 0.8333, 0.0, 0.1714], ["Si", 0.6667, 0.1667, 0.1714], ["Si", 0.8333, 0.5, 0.1714], ["Si", 0.0, 0.8333, 0.1714], ["Si", 0.0, 0.3333, 0.1714], ["C", 1.0, 0.5, 0.1855], ["C", 0.1667, 0.8333, 0.1855], ["C", 0.0, 0.0, 0.1855], ["C", 0.1667, 0.3333, 0.1855], ["C", 0.3333, 0.6667, 0.1855], ["C", 0.3333, 0.1667, 0.1855], ["C", 0.5, 0.5, 0.1855], ["C", 0.6667, 0.8333, 0.1855], ["C", 0.5, 1.0, 0.1855], ["C", 0.6667, 0.3333, 0.1855], ["C", 0.8333, 0.6667, 0.1855], ["C", 0.8333, 0.1667, 0.1855], ["Si", 1.0, 0.5, 0.2285], ["Si", 0.1667, 0.8333, 0.2285], ["Si", 0.0, 0.0, 0.2285], ["Si", 0.1667, 0.3333, 0.2285], ["Si", 0.3333, 0.6667, 0.2285], ["Si", 0.3333, 0.1667, 0.2285], ["Si", 0.5, 0.5, 0.2285], ["Si", 0.6667, 0.8333, 0.2285], ["Si", 0.5, 1.0, 0.2285], ["Si", 0.6667, 0.3333, 0.2285], ["Si", 0.8333, 0.6667, 0.2285], ["Si", 0.8333, 0.1667, 0.2285], ["C", 0.1667, 0.6667, 0.2428], ["C", 0.3333, 0.0, 0.2428], ["C", 0.1667, 0.1667, 0.2428], ["C", 0.3333, 0.5, 0.2428], ["C", 0.5, 0.8333, 0.2428], ["C", 0.5, 0.3333, 0.2428], ["C", 0.6667, 0.6667, 0.2428], ["C", 0.8333, 0.0, 0.2428], ["C", 0.6667, 0.1667, 0.2428], ["C", 0.8333, 0.5, 0.2428], ["C", 0.0, 0.8333, 0.2428], ["C", 0.0, 0.3333, 0.2428], ["H", 0.1667, 0.6667, 0.267], ["H", 0.3333, 0.0, 0.267], ["H", 0.1667, 0.1667, 0.267], ["H", 0.3333, 0.5, 0.267], ["H", 0.5, 0.8333, 0.267], ["H", 0.5, 0.3333, 0.267], ["H", 0.6667, 0.6667, 0.267], ["H", 0.8333, 0.0, 0.267], ["H", 0.6667, 0.1667, 0.267], ["H", 0.8333, 0.5, 0.267], ["H", 0.0, 0.8333, 0.267], ["H", 0.0, 0.3333, 0.267], ["O", 0.5413, 0.5906, 0.7773], ["Zr", 0.8971, 0.9716, 0.8685], ["O", 0.4901, 0.9974, 0.66], ["Zr", 0.1618, 0.6353, 0.6912], ["O", 0.8676, 0.0084, 0.7065], ["Tm", 0.2997, 0.9916, 0.6919], ["O", 0.5732, 0.3776, 0.882], ["O", 0.0602, 0.2778, 0.7295], ["O", 0.6876, 0.3618, 0.9632], ["O", 0.8844, 0.5335, 0.9081], ["O", 0.5004, 0.2608, 0.7823], ["O", 0.1497, 0.313, 0.6595], ["Zr", 0.2696, 0.4049, 0.7434], ["O", 0.8195, 0.7696, 0.7747], ["O", 0.3274, 0.1618, 0.6592], ["O", 0.3424, 0.9107, 0.8406], ["Zr", 0.4295, 0.793, 0.8599], ["Zr", 0.0868, 0.1634, 0.6937], ["O", 0.1584, 0.8085, 0.9029], ["O", 0.2951, 0.5768, 0.7139], ["O", 0.3265, 0.6675, 0.9635], ["O", 0.4527, 0.7299, 0.8156], ["O", 0.0139, 0.0261, 0.9609], ["O", 0.598, 0.1392, 0.8321], ["O", 0.6948, 0.7195, 0.71], ["O", 0.9783, 0.1488, 0.8396], ["O", 0.8096, 0.2863, 0.8671], ["O", 0.6908, 0.4134, 0.7156], ["Tm", 0.0083, 0.4836, 0.8683], ["O", 0.5174, 0.9613, 0.8954], ["O", 0.4956, 0.5054, 0.6592], ["O", 0.0961, 0.9688, 0.7113], ["O", 0.0492, 0.6977, 0.7839], ["O", 0.0231, 0.0471, 0.7674], ["Tm", 0.378, 0.7841, 0.7521], ["O", 0.8398, 0.6733, 0.6582], ["O", 0.2002, 0.9673, 0.7919], ["O", 0.1086, 0.1129, 0.8915], ["Zr", 0.4948, 0.6539, 0.6918], ["O", 0.4825, 0.4942, 0.7227], ["Tm", 0.4871, 0.3349, 0.6908], ["Zr", 0.8707, 0.3714, 0.9347], ["O", 0.7492, 0.1886, 0.7172], ["O", 0.4735, 0.1518, 0.7168], ["O", 0.7504, 0.9848, 0.7929], ["O", 0.9973, 0.4992, 0.6588], ["Zr", 0.0311, 0.8637, 0.7584], ["O", 0.5034, 0.9967, 0.9622], ["Zr", 0.6269, 0.2402, 0.7504], ["Zr", 0.6984, 0.5924, 0.7461], ["Zr", 0.3137, 0.2567, 0.8752], ["O", 0.5277, 0.8358, 0.7168], ["O", 0.4788, 0.5015, 0.9607], ["Zr", 0.6664, 0.7762, 0.8071], ["O", 0.6512, 0.6042, 0.832], ["O", 0.6553, 0.8253, 0.6591], ["O", 0.1639, 0.3393, 0.9637], ["Tm", 0.1086, 0.7885, 0.8305], ["O", 0.3409, 0.1821, 0.8338], ["O", 0.8673, 0.7906, 0.8968], ["O", 0.3464, 0.1584, 0.9615], ["O", 0.9924, 0.4968, 0.719], ["Tm", 0.861, 0.095, 0.7512], ["O", 0.8443, 0.1806, 0.9616], ["O", 0.002, 0.997, 0.6578], ["O", 0.9987, 0.911, 0.8378], ["O", 0.9289, 0.6051, 0.8484], ["Zr", 0.825, 0.3643, 0.6898], ["O", 0.2765, 0.2542, 0.7143], ["Tm", 0.3285, 0.9609, 0.9297], ["O", 0.3309, 0.6628, 0.6594], ["O", 0.8274, 0.1911, 0.6592], ["Tm", 0.8165, 0.1903, 0.8208], ["Tm", 0.7544, 0.591, 0.8705], ["O", 0.9984, 0.5113, 0.9653], ["Zr", 0.6648, 0.0045, 0.9321], ["O", 0.4911, 0.0078, 0.769], ["Tm", 0.1232, 0.1163, 0.8098], ["Zr", 0.4146, 0.0624, 0.8057], ["Zr", 0.5941, 0.1863, 0.8767], ["Tm", 0.4782, 0.4135, 0.8107], ["O", 0.2624, 0.3394, 0.7875], ["O", 0.0636, 0.3919, 0.9136], ["O", 0.666, 0.8608, 0.9613], ["Zr", 0.0535, 0.1812, 0.9298], ["O", 0.9143, 0.7098, 0.7259], ["O", 0.2105, 0.557, 0.7686], ["O", 0.2364, 0.8019, 0.721], ["O", 0.3954, 0.142, 0.9008], ["O", 0.6859, 0.8739, 0.8529], ["O", 0.8522, 0.0635, 0.9086], ["Tm", 0.6674, 0.0051, 0.6868], ["Zr", 0.3043, 0.5277, 0.9313], ["O", 0.6652, 0.339, 0.6585], ["O", 0.1651, 0.8084, 0.6603], ["Zr", 0.9798, 0.7408, 0.9271], ["O", 0.3278, 0.4133, 0.8471], ["O", 0.6761, 0.2042, 0.92], ["Zr", 0.8896, 0.8235, 0.6908], ["O", 0.2158, 0.6375, 0.8501], ["O", 0.0071, 0.4204, 0.8147], ["O", 0.7696, 0.4677, 0.7689], ["O", 0.8185, 0.2561, 0.773], ["Tm", 0.2434, 0.5125, 0.815], ["O", 0.1532, 0.8401, 0.9623], ["Zr", 0.9744, 0.4904, 0.7715], ["O", 0.8422, 0.6779, 0.963], ["O", 0.3145, 0.3513, 0.9155], ["O", 0.3938, 0.6609, 0.8975], ["Tm", 0.5037, 0.3356, 0.9355]]}, "structure_after_r2scan": {"lattice_angstrom": [[9.228, 5.328, 0.0], [-9.228, 5.328, 0.0], [0.0, 0.0, 44.083]], "sites_fractional": [["Si", 0.9983, 0.497, 0.6208], ["Si", 0.1636, 0.8248, 0.6226], ["Si", 0.9997, 0.9968, 0.6207], ["Si", 0.1626, 0.3272, 0.6227], ["Si", 0.3322, 0.6629, 0.6218], ["Si", 0.3295, 0.1618, 0.6219], ["Si", 0.4979, 0.4977, 0.6215], ["Si", 0.6633, 0.8283, 0.6215], ["Si", 0.4956, 0.9966, 0.6226], ["Si", 0.6645, 0.3309, 0.6211], ["Si", 0.8324, 0.6641, 0.6212], ["Si", 0.8317, 0.1694, 0.6218], ["C", 0.1656, 0.6623, 0.6074], ["C", 0.3292, 0.9949, 0.6082], ["C", 0.1653, 0.164, 0.6072], ["C", 0.3303, 0.4957, 0.6081], ["C", 0.4978, 0.8308, 0.6078], ["C", 0.4972, 0.3304, 0.6079], ["C", 0.665, 0.6637, 0.6073], ["C", 0.8312, 0.999, 0.6085], ["C", 0.6629, 0.1635, 0.6075], ["C", 0.8319, 0.4973, 0.6073], ["C", 0.9999, 0.83, 0.6073], ["C", 0.9992, 0.3316, 0.6074], ["Si", 0.1666, 0.666, 0.5646], ["Si", 0.3323, 0.9988, 0.565], ["Si", 0.1667, 0.1664, 0.5646], ["Si", 0.3325, 0.499, 0.5649], ["Si", 0.4995, 0.8329, 0.5648], ["Si", 0.4993, 0.3327, 0.5648], ["Si", 0.6662, 0.6661, 0.5646], ["Si", 0.8327, 1.0, 0.565], ["Si", 0.6657, 0.1658, 0.5647], ["Si", 0.8331, 0.4995, 0.5645], ["Si", 0.0005, 0.8329, 0.5646], ["Si", 1.0, 0.333, 0.5646], ["C", 0.1667, 0.5, 0.5504], ["C", 0.3333, 0.8333, 0.5504], ["C", 0.1667, 1.0, 0.5504], ["C", 0.3333, 0.3333, 0.5504], ["C", 0.5, 0.6667, 0.5504], ["C", 0.5, 0.1667, 0.5504], ["C", 0.6667, 0.5, 0.5504], ["C", 0.8333, 0.8333, 0.5504], ["C", 0.6667, 1.0, 0.5504], ["C", 0.8333, 0.3333, 0.5504], ["C", 0.0, 0.6667, 0.5504], ["C", 0.0, 0.1667, 0.5504], ["Si", 0.1667, 0.5, 0.5074], ["Si", 0.3333, 0.8333, 0.5074], ["Si", 0.1667, 1.0, 0.5074], ["Si", 0.3333, 0.3333, 0.5074], ["Si", 0.5, 0.6667, 0.5074], ["Si", 0.5, 0.1667, 0.5074], ["Si", 0.6667, 0.5, 0.5074], ["Si", 0.8333, 0.8333, 0.5074], ["Si", 0.6667, 1.0, 0.5074], ["Si", 0.8333, 0.3333, 0.5074], ["Si", 0.0, 0.6667, 0.5074], ["Si", 0.0, 0.1667, 0.5074], ["C", 0.1667, 0.6667, 0.4931], ["C", 0.3333, 0.0, 0.4931], ["C", 0.1667, 0.1667, 0.4931], ["C", 0.3333, 0.5, 0.4931], ["C", 0.5, 0.8333, 0.4931], ["C", 0.5, 0.3333, 0.4931], ["C", 0.6667, 0.6667, 0.4931], ["C", 0.8333, 0.0, 0.4931], ["C", 0.6667, 0.1667, 0.4931], ["C", 0.8333, 0.5, 0.4931], ["C", 0.0, 0.8333, 0.4931], ["C", 0.0, 0.3333, 0.4931], ["Si", 0.1667, 0.6667, 0.4503], ["Si", 0.3333, 0.0, 0.4503], ["Si", 0.1667, 0.1667, 0.4503], ["Si", 0.3333, 0.5, 0.4503], ["Si", 0.5, 0.8333, 0.4503], ["Si", 0.5, 0.3333, 0.4503], ["Si", 0.6667, 0.6667, 0.4503], ["Si", 0.8333, 0.0, 0.4503], ["Si", 0.6667, 0.1667, 0.4503], ["Si", 0.8333, 0.5, 0.4503], ["Si", 0.0, 0.8333, 0.4503], ["Si", 0.0, 0.3333, 0.4503], ["C", 1.0, 0.5, 0.4361], ["C", 0.1667, 0.8333, 0.4361], ["C", 0.0, 0.0, 0.4361], ["C", 0.1667, 0.3333, 0.4361], ["C", 0.3333, 0.6667, 0.4361], ["C", 0.3333, 0.1667, 0.4361], ["C", 0.5, 0.5, 0.4361], ["C", 0.6667, 0.8333, 0.4361], ["C", 0.5, 1.0, 0.4361], ["C", 0.6667, 0.3333, 0.4361], ["C", 0.8333, 0.6667, 0.4361], ["C", 0.8333, 0.1667, 0.4361], ["Si", 1.0, 0.5, 0.3932], ["Si", 0.1667, 0.8333, 0.3932], ["Si", 0.0, 0.0, 0.3932], ["Si", 0.1667, 0.3333, 0.3932], ["Si", 0.3333, 0.6667, 0.3932], ["Si", 0.3333, 0.1667, 0.3932], ["Si", 0.5, 0.5, 0.3932], ["Si", 0.6667, 0.8333, 0.3932], ["Si", 0.5, 1.0, 0.3932], ["Si", 0.6667, 0.3333, 0.3932], ["Si", 0.8333, 0.6667, 0.3932], ["Si", 0.8333, 0.1667, 0.3932], ["C", 0.1667, 0.6667, 0.3789], ["C", 0.3333, 0.0, 0.3789], ["C", 0.1667, 0.1667, 0.3789], ["C", 0.3333, 0.5, 0.3789], ["C", 0.5, 0.8333, 0.3789], ["C", 0.5, 0.3333, 0.3789], ["C", 0.6667, 0.6667, 0.3789], ["C", 0.8333, 0.0, 0.3789], ["C", 0.6667, 0.1667, 0.3789], ["C", 0.8333, 0.5, 0.3789], ["C", 0.0, 0.8333, 0.3789], ["C", 0.0, 0.3333, 0.3789], ["H", 0.1667, 0.6667, 0.3546], ["H", 0.3333, 0.0, 0.3546], ["H", 0.1667, 0.1667, 0.3546], ["H", 0.3333, 0.5, 0.3546], ["H", 0.5, 0.8333, 0.3546], ["H", 0.5, 0.3333, 0.3546], ["H", 0.6667, 0.6667, 0.3546], ["H", 0.8333, 0.0, 0.3546], ["H", 0.6667, 0.1667, 0.3546], ["H", 0.8333, 0.5, 0.3546], ["H", 0.0, 0.8333, 0.3546], ["H", 0.0, 0.3333, 0.3546], ["Si", 0.0021, 0.5066, 0.0016], ["Si", 0.1641, 0.8355, 1.0], ["Si", 0.0039, 0.0058, 0.9987], ["Si", 0.1692, 0.3367, 0.0004], ["Si", 0.3336, 0.6701, 0.0006], ["Si", 0.3365, 0.165, 0.9991], ["Si", 0.5004, 0.5029, 0.9991], ["Si", 0.6677, 0.8366, 0.999], ["Si", 0.5018, 0.9997, 0.0], ["Si", 0.6729, 0.3398, 0.0009], ["Si", 0.8348, 0.6701, 0.9998], ["Si", 0.836, 0.1687, 0.0005], ["C", 0.1684, 0.6713, 0.0146], ["C", 0.3346, 0.9995, 0.0139], ["C", 0.1709, 0.1697, 0.0136], ["C", 0.335, 0.503, 0.0142], ["C", 0.5017, 0.8348, 0.0144], ["C", 0.5018, 0.3359, 0.0132], ["C", 0.6667, 0.669, 0.013], ["C", 0.8356, 0.0022, 0.0136], ["C", 0.6685, 0.1687, 0.0138], ["C", 0.8357, 0.5049, 0.0154], ["C", 0.0002, 0.8381, 0.014], ["C", 0.0016, 0.3363, 0.0141], ["Si", 0.167, 0.6677, 0.0573], ["Si", 0.3333, 0.9995, 0.0568], ["Si", 0.1675, 0.1669, 0.0567], ["Si", 0.3338, 0.5004, 0.057], ["Si", 0.5002, 0.8334, 0.057], ["Si", 0.5, 0.3338, 0.0567], ["Si", 0.6664, 0.667, 0.0565], ["Si", 0.8337, 0.0, 0.0567], ["Si", 0.6669, 0.1667, 0.0569], ["Si", 0.8336, 0.501, 0.0575], ["Si", 0.9999, 0.8344, 0.0568], ["Si", 0.0, 0.3335, 0.0571], ["C", 0.1667, 0.5, 0.0713], ["C", 0.3333, 0.8333, 0.0713], ["C", 0.1667, 1.0, 0.0713], ["C", 0.3333, 0.3333, 0.0713], ["C", 0.5, 0.6667, 0.0713], ["C", 0.5, 0.1667, 0.0713], ["C", 0.6667, 0.5, 0.0713], ["C", 0.8333, 0.8333, 0.0713], ["C", 0.6667, 1.0, 0.0713], ["C", 0.8333, 0.3333, 0.0713], ["C", 0.0, 0.6667, 0.0713], ["C", 0.0, 0.1667, 0.0713], ["Si", 0.1667, 0.5, 0.1142], ["Si", 0.3333, 0.8333, 0.1142], ["Si", 0.1667, 1.0, 0.1142], ["Si", 0.3333, 0.3333, 0.1142], ["Si", 0.5, 0.6667, 0.1142], ["Si", 0.5, 0.1667, 0.1142], ["Si", 0.6667, 0.5, 0.1142], ["Si", 0.8333, 0.8333, 0.1142], ["Si", 0.6667, 1.0, 0.1142], ["Si", 0.8333, 0.3333, 0.1142], ["Si", 0.0, 0.6667, 0.1142], ["Si", 0.0, 0.1667, 0.1142], ["C", 0.1667, 0.6667, 0.1285], ["C", 0.3333, 0.0, 0.1285], ["C", 0.1667, 0.1667, 0.1285], ["C", 0.3333, 0.5, 0.1285], ["C", 0.5, 0.8333, 0.1285], ["C", 0.5, 0.3333, 0.1285], ["C", 0.6667, 0.6667, 0.1285], ["C", 0.8333, 0.0, 0.1285], ["C", 0.6667, 0.1667, 0.1285], ["C", 0.8333, 0.5, 0.1285], ["C", 0.0, 0.8333, 0.1285], ["C", 0.0, 0.3333, 0.1285], ["Si", 0.1667, 0.6667, 0.1714], ["Si", 0.3333, 0.0, 0.1714], ["Si", 0.1667, 0.1667, 0.1714], ["Si", 0.3333, 0.5, 0.1714], ["Si", 0.5, 0.8333, 0.1714], ["Si", 0.5, 0.3333, 0.1714], ["Si", 0.6667, 0.6667, 0.1714], ["Si", 0.8333, 0.0, 0.1714], ["Si", 0.6667, 0.1667, 0.1714], ["Si", 0.8333, 0.5, 0.1714], ["Si", 0.0, 0.8333, 0.1714], ["Si", 0.0, 0.3333, 0.1714], ["C", 1.0, 0.5, 0.1855], ["C", 0.1667, 0.8333, 0.1855], ["C", 0.0, 0.0, 0.1855], ["C", 0.1667, 0.3333, 0.1855], ["C", 0.3333, 0.6667, 0.1855], ["C", 0.3333, 0.1667, 0.1855], ["C", 0.5, 0.5, 0.1855], ["C", 0.6667, 0.8333, 0.1855], ["C", 0.5, 1.0, 0.1855], ["C", 0.6667, 0.3333, 0.1855], ["C", 0.8333, 0.6667, 0.1855], ["C", 0.8333, 0.1667, 0.1855], ["Si", 1.0, 0.5, 0.2285], ["Si", 0.1667, 0.8333, 0.2285], ["Si", 0.0, 0.0, 0.2285], ["Si", 0.1667, 0.3333, 0.2285], ["Si", 0.3333, 0.6667, 0.2285], ["Si", 0.3333, 0.1667, 0.2285], ["Si", 0.5, 0.5, 0.2285], ["Si", 0.6667, 0.8333, 0.2285], ["Si", 0.5, 1.0, 0.2285], ["Si", 0.6667, 0.3333, 0.2285], ["Si", 0.8333, 0.6667, 0.2285], ["Si", 0.8333, 0.1667, 0.2285], ["C", 0.1667, 0.6667, 0.2428], ["C", 0.3333, 0.0, 0.2428], ["C", 0.1667, 0.1667, 0.2428], ["C", 0.3333, 0.5, 0.2428], ["C", 0.5, 0.8333, 0.2428], ["C", 0.5, 0.3333, 0.2428], ["C", 0.6667, 0.6667, 0.2428], ["C", 0.8333, 0.0, 0.2428], ["C", 0.6667, 0.1667, 0.2428], ["C", 0.8333, 0.5, 0.2428], ["C", 0.0, 0.8333, 0.2428], ["C", 0.0, 0.3333, 0.2428], ["H", 0.1667, 0.6667, 0.267], ["H", 0.3333, 0.0, 0.267], ["H", 0.1667, 0.1667, 0.267], ["H", 0.3333, 0.5, 0.267], ["H", 0.5, 0.8333, 0.267], ["H", 0.5, 0.3333, 0.267], ["H", 0.6667, 0.6667, 0.267], ["H", 0.8333, 0.0, 0.267], ["H", 0.6667, 0.1667, 0.267], ["H", 0.8333, 0.5, 0.267], ["H", 0.0, 0.8333, 0.267], ["H", 0.0, 0.3333, 0.267], ["O", 0.551, 0.5778, 0.7774], ["Zr", 0.9037, 0.9583, 0.8694], ["O", 0.4911, 0.9942, 0.6599], ["Zr", 0.1632, 0.6282, 0.6908], ["O", 0.8693, 0.0016, 0.7058], ["Tm", 0.3026, 0.9858, 0.6914], ["O", 0.5715, 0.3618, 0.8815], ["O", 0.0637, 0.2675, 0.7304], ["O", 0.6876, 0.3522, 0.9639], ["O", 0.8756, 0.5152, 0.9085], ["O", 0.512, 0.2442, 0.7847], ["O", 0.1495, 0.3098, 0.6596], ["Zr", 0.2741, 0.3958, 0.7434], ["O", 0.829, 0.7574, 0.7746], ["O", 0.328, 0.1579, 0.6592], ["O", 0.3342, 0.8783, 0.8391], ["Zr", 0.4371, 0.7766, 0.8605], ["Zr", 0.0909, 0.1579, 0.6932], ["O", 0.161, 0.7781, 0.9047], ["O", 0.2972, 0.5701, 0.714], ["O", 0.3315, 0.6667, 0.9634], ["O", 0.4589, 0.7105, 0.8167], ["O", 0.016, 0.0277, 0.9614], ["O", 0.593, 0.0972, 0.8338], ["O", 0.6983, 0.7131, 0.7101], ["O", 0.9824, 0.1349, 0.8396], ["O", 0.8056, 0.2748, 0.8651], ["O", 0.6939, 0.4047, 0.7157], ["Tm", 0.0112, 0.4671, 0.8693], ["O", 0.5176, 0.9478, 0.896], ["O", 0.4969, 0.5006, 0.6591], ["O", 0.0993, 0.9632, 0.7107], ["O", 0.0547, 0.683, 0.7825], ["O", 0.0286, 0.0352, 0.7672], ["Tm", 0.3778, 0.7713, 0.7516], ["O", 0.8388, 0.6694, 0.6579], ["O", 0.2044, 0.9539, 0.7914], ["O", 0.1125, 0.1016, 0.8917], ["Zr", 0.4976, 0.6475, 0.6918], ["O", 0.486, 0.488, 0.7224], ["Tm", 0.492, 0.3305, 0.6904], ["Zr", 0.869, 0.3591, 0.9359], ["O", 0.753, 0.1814, 0.7173], ["O", 0.4762, 0.1445, 0.717], ["O", 0.7554, 0.9692, 0.7928], ["O", 0.9977, 0.4961, 0.6588], ["Zr", 0.0384, 0.854, 0.7573], ["O", 0.5075, 0.9926, 0.9625], ["Zr", 0.6305, 0.2288, 0.7505], ["Zr", 0.7062, 0.5847, 0.7454], ["Zr", 0.3178, 0.2424, 0.8754], ["O", 0.5315, 0.8292, 0.7167], ["O", 0.4894, 0.4967, 0.9609], ["Zr", 0.6738, 0.7615, 0.8074], ["O", 0.6614, 0.5894, 0.8315], ["O", 0.6555, 0.8203, 0.659], ["O", 0.1718, 0.3427, 0.9631], ["Tm", 0.1047, 0.7719, 0.8291], ["O", 0.3467, 0.1623, 0.8345], ["O", 0.8782, 0.779, 0.8974], ["O", 0.349, 0.1537, 0.962], ["O", 0.9965, 0.4864, 0.7187], ["Tm", 0.8643, 0.0816, 0.751], ["O", 0.8402, 0.1717, 0.9622], ["O", 0.0045, 0.9931, 0.6577], ["O", 0.0028, 0.8979, 0.8377], ["O", 0.9336, 0.5911, 0.8494], ["Zr", 0.8277, 0.3573, 0.6895], ["O", 0.2804, 0.2473, 0.7137], ["Tm", 0.3302, 0.9427, 0.9298], ["O", 0.3322, 0.659, 0.6595], ["O", 0.8277, 0.1868, 0.6591], ["Tm", 0.8182, 0.1735, 0.8211], ["Tm", 0.7585, 0.5786, 0.8714], ["O", 0.9988, 0.5142, 0.9645], ["Zr", 0.6688, 0.9941, 0.9324], ["O", 0.4948, 0.9937, 0.7688], ["Tm", 0.1296, 0.1037, 0.8098], ["Zr", 0.4177, 0.0417, 0.8063], ["Zr", 0.5944, 0.17, 0.8766], ["Tm", 0.487, 0.3994, 0.8108], ["O", 0.2705, 0.3265, 0.7871], ["O", 0.0415, 0.3619, 0.9131], ["O", 0.666, 0.8509, 0.9619], ["Zr", 0.0602, 0.1792, 0.9294], ["O", 0.919, 0.7015, 0.7247], ["O", 0.2169, 0.5445, 0.7689], ["O", 0.2386, 0.7952, 0.7207], ["O", 0.3945, 0.1254, 0.9014], ["O", 0.6937, 0.8573, 0.8535], ["O", 0.8536, 0.0481, 0.9091], ["Tm", 0.6681, 0.9996, 0.6865], ["Zr", 0.3416, 0.5299, 0.934], ["O", 0.6673, 0.3353, 0.6585], ["O", 0.1649, 0.8043, 0.6601], ["Zr", 0.9825, 0.7207, 0.9286], ["O", 0.3338, 0.3948, 0.8464], ["O", 0.6754, 0.1945, 0.9197], ["Zr", 0.8924, 0.8186, 0.6903], ["O", 0.2284, 0.6095, 0.8543], ["O", 0.0124, 0.4088, 0.8148], ["O", 0.7761, 0.456, 0.7684], ["O", 0.8209, 0.2418, 0.7735], ["Tm", 0.2484, 0.4971, 0.8157], ["O", 0.1546, 0.8368, 0.9627], ["Zr", 0.9786, 0.4745, 0.7713], ["O", 0.8409, 0.6728, 0.9632], ["O", 0.3171, 0.3399, 0.9156], ["O", 0.4279, 0.6565, 0.8995], ["Tm", 0.5083, 0.3183, 0.935]]}, "definitions": "The barrier for holes is the channel's valence edge less the insulator's, and that for electrons is the insulator's conduction edge less the channel's. By our own rule, the glass's valence edge passes over one filled level for every 20 anions, which in oxides usually puts it 0.2 to 0.7 eV under the highest, and with nitrogen can put it further. Its conduction edge passes over up to as many empty levels that are spread over fewer than ten atoms.", "run_times": ["r²SCAN and HSE06 on the channel's crystal in our DFT code (8 atoms): 8 s on 16 vCPUs (Intel Xeon).", "melt, quench and vibrations of the glass with PET-MAD, 6 runs (98 atoms): 2,028 to 2,115 s each on 4 vCPUs (AMD EPYC).", "r²SCAN relaxation of the glass in our DFT code, 6 runs (98 atoms): 185 to 569 s each on 16 vCPUs (AMD EPYC, Intel Xeon).", "levels of the glass in our DFT code, once with HSE06 and twice with dielectric-dependent PBE0, 6 runs (98 atoms): 231 to 616 s each on 16 vCPUs (AMD EPYC, Intel Xeon).", "melt and quench of the insulator on the channel with PET-MAD, 10 runs (278 atoms): 1,113 to 1,383 s each on 16 vCPUs (AMD EPYC, Intel Xeon).", "r²SCAN relaxation of the stack in our DFT code, 10 runs (374 atoms): 397 to 728 s each on 16 vCPUs (Intel Xeon)."]}